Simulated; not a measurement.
{"formula": "La2In2Ga", "space_group": "C2/m", "property": "plasma frequency and Fermi velocity", "method": {"name": "r²SCAN", "program": "The DFT code and BoltzTraP2 26.3.1", "known_error": "In our tests on 28 metals, its plasma frequencies missed the measured ones by 13% in the median and were mostly too high, most of all in the magnets Fe and FeSn, at 1.7 and 2.6 times the measured."}, "notes": ["BoltzTraP2 interpolated the bands from 1543 irreducible k-points. The sums over the Fermi surface are at 300 K, without spin–orbit coupling. The plasma frequency is Drude's, unscreened. All electrons are taken to have one mean free path λ, which isn't calculated. Correlations that make electrons heavier are left out."], "values": {"plasma_frequency_eV": 2.07, "rms_fermi_velocity_1e5_m_per_s": 2.78, "resistivity_times_mean_free_path_1e-16_ohm_m2": 34.8, "lowest_plasma_frequency_eV": 1.82, "highest_plasma_frequency_eV": 2.28, "resistivity_times_mean_free_path_along_best_axis_1e-16_ohm_m2": 27.2, "resistivity_times_mean_free_path_along_worst_axis_1e-16_ohm_m2": 42.8}, "structure": {"cell": {"a": 11.977, "b": 4.659, "c": 12.258, "beta": 121.27}, "sites": [["La", "4i", 0.0509, 0, 0.3433], ["La", "4i", 0.1957, 0, 0.0966], ["In", "4i", 0.3631, 0, 0.4271], ["In", "4i", 0.4936, 0, 0.1191], ["Ga", "4i", 0.2434, 0, 0.7028]], "relaxed_in": "r²SCAN", "starting_structure": "a calculated one from the Alexandria database"}, "ground_state": {"method": "r²SCAN", "program": "dft", "energy_above_hull_meV_per_atom": 55, "magnetic_order": "none"}, "notes_on_the_results": {"notes": ["The plasma frequency is 2.28 eV at 11° from a, 2.06 along b and 1.82 at 11° from the normal to the ab plane, with a root mean square of 2.07. On their own k-mesh, these sums have 0.62 states per eV and atom at the Fermi level.", "The resistivity times λ is 27.2 × 10⁻¹⁶ Ω m² at 19° from a, 38.4 along b and 42.8 at 19° from the normal to the ab plane, with a harmonic mean of 34.8."]}, "run_times": {"this_property": ["r²SCAN single point with band energies, 7 runs (10 atoms, 196 k-points): from 16 s (bands at 82 k-points) to 62 s (bands at 1,543 k-points) on 16 vCPUs (AMD EPYC), summing to 3.9 min.", "BoltzTraP2, band interpolation and Boltzmann transport, 4 runs (10 atoms, 7 bands): from 3 s (82 irreducible k-points) to 10 s (1,543 irreducible k-points) on 4 vCPUs (AMD EPYC), summing to 20 s.", "Together these used 63 vCPU-minutes."]}}